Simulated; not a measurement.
{"formula": "Lu5Si3", "space_group": "P6_3/mcm", "property": "Bader charges", "method": {"name": "r²SCAN, with Bader's analysis of the density", "program": "our DFT code", "known_error": "In our tests on over 100 crystals, our DFT code's and VASP's mean charges of an element differed by 0.01 e in the median, and by about 0.3 e at most, in perchlorates, where our DFT code's match a calculation with all the electrons."}, "notes": ["Sites are numbered by element in the order of the structure's list, and are given only where an element's atoms differ by 0.05 e or more.", "A Bader charge is not an oxidation state: in a salt it's usually smaller, and in an alloy it also counts how the atoms share the space.", "Our own script averages the atoms' charges, and gives any maximum of the density on a bond between two like atoms of a non-metal or metalloid to those atoms.", "Electrons between the atoms, as in an electride, count as an atom's unless the density has a maximum there."], "values": {"mean_charges_e": {"Lu": 1.3, "Si": -2.17}, "charges_of_unlike_sites_e": {"Lu1": 1.42, "Lu2": 1.23}, "mean_basin_volumes_Å3": {"Lu": 17.6, "Si": 30.0}}, "structure": {"cell": {"a": 8.187, "c": 6.13}, "sites": [["Lu", "4d", "1/3", "2/3", 0], ["Lu", "6g", 0.2419, 0, 0.25], ["Si", "6g", 0.6056, 0, 0.25]], "relaxed_in": "r²SCAN", "starting_structure": "a measured one from the Crystallography Open Database"}, "ground_state": {"method": "r²SCAN", "program": "our DFT code", "energy_above_hull_meV_per_atom": 0, "magnetic_order": "none"}, "run_times": {"this_property": ["Our DFT code, r²SCAN single point with Bader charges (16 atoms, 288 k-points): 64 s on 4 vCPUs (AMD EPYC)."]}}